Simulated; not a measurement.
{"formula": "MnNiIr2", "space_group": "P4/mmm", "property": "optical response and colour of a metal", "method": {"name": "r²SCAN", "program": "dft", "known_error": "In our tests on 21 metals, its reflectance near 633 nm missed the measured one by 4 percentage points in the median, but by 19 to 28 in copper, TiN and AuAl₂, and in an earlier test by 38 in VN."}, "notes": ["The spectrum is that of independent particles, without local fields or spin–orbit coupling. The free electrons' damping isn't calculated, but taken as 0.1 eV. The transitions between bands are smeared by 0.1 eV, and their lifetimes, which would smooth peaks and dips, are left out.", "A reflectance is a flat surface's at normal incidence, and the colour is that of its mirror reflection in daylight. They and ε are means over polarisations. The film is free-standing and has that mean ε, and the sunlight is AM1.5G. The sphere is far smaller than the wavelength, and a value for a range is a mean over photon energy. The dip is the lowest clear local minimum from 390 to 750 nm, and its place is only rough.", "These are the figures of the magnetic order that is given, and can change much with that order. The plasma energy and colour can be far off if the moments are false.", "The lowest plasmon is taken as the first energy at which ε₁ rises through zero with an ε₂ under 2, or under 5 if that zero is sharp.", "The remaining notes are on the crystal's structure and ground state.", "r²SCAN can give a metal moments that are too large, or that the real one lacks, and can choose the wrong order."], "values": {"unscreened_plasma_energy_of_free_electrons_eV": 6.16, "least_unscreened_plasma_energy_over_polarisations_eV": 5.6, "polarisation_of_plasmon_and_onset": "across c", "lowest_plasmon_eV": null, "interband_onset_eV": null, "reflectance_percent": {"450 nm": 69, "550 nm": 64, "633 nm": 67, "650 nm": 67}, "permittivity_at_633_nm": {"ε1": -7.9, "ε2": 36}, "dip_in_reflectance": {"wavelength_nm": 570, "reflectance_percent": 63}, "interband_ε2": {"0.5 eV": 87, "0.75 eV": 75, "1 eV": 53, "1.25 eV": 39, "1.5 eV": 37, "2 eV": 34, "3 eV": 24, "5 eV": 6.0}, "plasmonic_quality_−ε1/ε2_at_633_nm": 0.22, "colour_CIELAB": {"L*": 84, "a*": 1, "b*": -3, "C*": 3}, "sunlight_absorbed_by_an_opaque_piece_percent": 30, "daylight_through_a_10_nm_film_percent": 11, "width_of_hyperbolic_range_eV": 0.0, "absorption_of_a_small_sphere_in_water_um2_per_um3": {"400 to 700 nm": 8.2, "700 to 1350 nm": 3.2}, "mean_interband_ε2_from_800_to_2500_nm": 56}, "structure": {"cell": {"a": 3.799, "c": 3.589}, "sites": [["Mn", "1a", 0, 0, 0], ["Ni", "1c", 0.5, 0.5, 0], ["Ir", "2e", 0, 0.5, 0.5]], "relaxed_in": "r²SCAN", "starting_structure": "a calculated one from the Alexandria database"}, "ground_state": {"method": "r²SCAN", "program": "dft", "energy_above_hull_meV_per_atom": 40, "magnetic_order": "ferromagnetic"}, "notes_on_the_results": {"notes": ["The free electrons' plasma energy is 6.16 eV (6.4 across c and 5.6 along c). The plasmon is given for light polarised across c, where the crystal conducts best. That polarisation's ε₁ first rises through zero at 10.53 eV, but with an ε₂ of 2.9 that is too damped to count as a plasmon. With such a loss a zero counts only if its width is under a fifth of its energy, and this one's width is 6.02 eV. That polarisation has no plasmon up to 24 eV.", "Up to 8 eV, the mean ε₂ of the transitions between bands has a local peak of 5.1 at 6.8 eV. For light polarised across c, the ε₂ of the transitions between bands is already over 1 at 0.3 eV, the lowest energy that is looked at, so no onset is given.", "At 633 nm, depending on the polarisation, it reflects 66% across c and 68% along c, a contrast of 2 points.", "The absorption of a small sphere of it in water has no strong, clear peak between 0.5 and 5 eV, but rises to 77 μm² per μm³ by 5 eV. The sphere's plasmon needs ε₁ near −3.5 and a small ε₂.", "From 1.27 eV to 1.73 eV, ε₁ is negative for one polarisation and positive for another. But to count as hyperbolic it has to be larger in size than ε₂ in both, and no such range is 0.05 eV wide. Within that stretch it comes nearest at 1.52 eV, where ε is −10 + 34i across c and 5.3 + 45i along c."]}, "run_times": {"this_property": ["r²SCAN single point with independent-particle optics (4 atoms, 5,120 k-points, 2,560-point k-mesh for the optics, 75 bands, k·p interpolation between the k-points, spin-polarised): 2.6 min on 4 vCPUs (AMD EPYC)."]}}